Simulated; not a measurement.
{"film": "amorphous HfAl₂O₅", "guest": "Os", "charge": "+2", "method": "Plane-wave PAW DFT in our DFT code, at Γ, in fixed periodic cells with one added atom of the guest. Many starts were proposed by a learned potential, and r²SCAN found every structure here, with a cutoff of 330 eV, coarse grids and a held total spin. Energies are single points at those structures, with a free spin and the program's search for lower electronic states, in r²SCAN, r²SCAN+rVV10 and PBEsol at 570 eV, and in HSE06 and DD-PBE0 at 510 eV. (The cutoffs are smooth, and the program's warnings quote their upper ends, 10% higher.) Another method may prefer another site, spin or path than r²SCAN's. DD-PBE0 is PBE0 with 1/ε∞ of exact exchange, here 0.3. A full shell with a wide gap was tested for a magnetic state only in r²SCAN. There is no spin–orbit coupling, and no thermal or zero-point term. A cell's highest filled and lowest empty Kohn–Sham levels are given where they lie at the guest, shifted for its images, which can put them outside the gap.", "cells": "The film is modelled by 6 periodic cells, with no surface, which were chosen from 8 for a low energy and a wide gap. First the learned potential PET-MAD-S 1.6 quenched them from the melt at a median rate of about 70 K/ps, with springs to keep hot anions from pairing. r²SCAN, in an earlier build of our DFT code, then aged each by keeping whichever of over 100 local disturbances lowered it, and r²SCAN+rVV10 relaxed it to zero stress. This record uses 2 of them.", "check_against_measurements": "This film and charge haven't been checked. In the method's main check, which it missed, singly charged ions' barriers in SiO₂ and As₂Se₃ were about a quarter too low. Six looser comparisons were from 56% too low to 31% too high, and four disputed or doubtful measurements were missed by factors of 2 to 9.", "known_errors": "Cells' barriers scatter by a median 21% of their mean. A missed chain leaves a barrier too high, and a missed site too low. Searched twice as hard from another seed, 11 barriers under 2.8 eV moved by a mean of 7% (37% at worst). Higher ones are usually too high: 11 moved by a mean of 12% (39% at worst), mostly downwards. The RPA, at r²SCAN's structures, differed from 113 full shells' barriers by a mean of 4%, and VASP's r²SCAN from 14 barriers by 1%. In cells four times as large, 9 barriers at charge +1 moved by a mean of 1.4%, and 3 other saddles weren't found again. Real films have rarer and deeper traps, and other defects, than a few small cells do.", "film_alone": {"atoms_in_a_cell": {"Al": 28, "Hf": 14, "O": 70}, "density_g_per_cm3": 5.83, "r²SCAN_permittivity_at_Γ_as_a_median_of_three_cells": {"static": 13.56, "optical": 3.38}, "gap_at_Γ_eV": {"r²SCAN": 4.77, "r²SCAN+rVV10": 4.72, "PBEsol": 4.12, "HSE06": 5.89, "DD-PBE0": 7.15}}, "definitions": "A cell's barrier is the highest top on the lowest chain of hops found that takes the guest from its lowest site to a site at least 10 Å away, and counts from the lowest site. The search, in r²SCAN, pulled the guest from the low sites in many directions, ran elastic bands between some of them, converged the saddles that mattered, and relaxed to both sides of each. The other methods were run only at the first site and r²SCAN's one or two highest tops, so they can miss their own highest. It's that atom's own barrier, with no field and no other defect. The charge is the whole cell's, and the barrier has no correction for its images. The film's strain energy is that of its atoms as they stand, with the guest taken away, over the untouched film. Its lasting change compares the last site with the first, each emptied and relaxed. Two of the film's atoms count as bonded up to 0.33 Å over their covalent radii's sum, unless both are Si, Ge, B or P and they share two or more N, O or C neighbours. A bond is listed as broken or made only if their distance also changes by over 0.5 Å, and a metal's contacts with metals, Si or Ge aren't listed.", "this_charge's_mean_energy_over_the_stablest_at_mid-gap_eV": {"r²SCAN": 0.0, "HSE06": 0.0}, "methods_spread_percent_of_r²SCAN's": 3, "methods_agree_on_the_cells'_order": false, "rates": {"about": "log₁₀ of the rate a second of such a move, from each method's mean barrier, with an assumed prefactor of 10¹³ a second, no field, and the film and the charge unchanged. An error of 0.2 eV is 1.5 powers of ten at 400 °C.", "100 °C": {"r²SCAN": -35.4, "r²SCAN+rVV10": -35.8, "PBEsol": -35.6, "HSE06": -34.7, "DD-PBE0": -34.3, "r²SCAN's_slowest_and_fastest_cells": [-36.8, -33.8]}, "400 °C": {"r²SCAN": -13.8, "r²SCAN+rVV10": -14.0, "PBEsol": -14.0, "HSE06": -13.4, "DD-PBE0": -13.2, "r²SCAN's_slowest_and_fastest_cells": [-14.6, -12.9]}}, "by_cell": {"cell 2": {"search": "17 paths that a learned potential proposed, 1073 pulls and 32 bands met 517 sites and 126 converged saddles, in 45,227 force calls, of which the last 6,293 gained little or nothing. It had gone on from a lower site that was found after it first ended.", "r²SCAN": {"lowest_site": {"film's_bonds_changed": {"broken": {"Al–O": 10, "Hf–O": 8}, "made": {"Al–O": 13, "Hf–O": 5}}, "neighbours_Å": "O 1.96, O 1.99, O 2.02, O 2.10, Hf 2.93", "guest's_Bader_charge_e": 1.08, "cell's_moment_μB": 2.0, "guest's_Hirshfeld_moment_μB": 1.57, "highest_filled_level": {"over_the_film's_valence_edge_eV": 1.24, "share_on_the_guest": 0.58}, "lowest_empty_level": {"over_the_film's_valence_edge_eV": 2.25, "share_on_the_guest": 0.67}, "film's_strain_energy_eV": 3.69}, "highest_top": {"distance_from_the_lowest_site_Å": 6.1, "film's_bonds_changed_since_then": {"broken": {"Al–O": 5, "Hf–O": 1}, "made": {"Al–O": 4, "Hf–O": 3}}, "neighbours_Å": "O 1.84, O 2.01, O 2.03, Al 2.36", "guest's_Bader_charge_e": 0.8, "cell's_moment_μB": 2.0, "guest's_Hirshfeld_moment_μB": 1.41, "highest_filled_level": {"over_the_film's_valence_edge_eV": 1.26, "share_on_the_guest": 0.54}, "lowest_empty_level": {"over_the_film's_valence_edge_eV": 2.49, "share_on_the_guest": 0.61}, "film's_strain_energy_eV": 6.32}, "hops": [{"top_eV": 2.49, "next_site_eV": 1.7, "guest_moves_Å": 3.2, "film's_largest_move_Å": 1.0, "lesser_sites_passed": 5}, {"top_eV": 3.48, "next_site_eV": 1.97, "neighbours_there_Å": "O 1.98, O 1.99, O 2.04, O 2.18, Al 2.50", "guest_moves_Å": 1.9, "film's_largest_move_Å": 2.8, "lesser_sites_passed": 4}, {"top_eV": 3.6, "next_site_eV": 2.71, "neighbours_there_Å": "O 1.97, O 1.98, O 1.99, O 2.10", "guest_moves_Å": 1.8, "film's_largest_move_Å": 1.0, "lesser_sites_passed": 1}, {"top_eV": 3.69, "neighbours_at_the_top_Å": "O 1.84, O 2.01, O 2.03, Al 2.36", "next_site_eV": 1.85, "guest_moves_Å": 2.0, "film's_largest_move_Å": 1.0, "lesser_sites_passed": 1}, {"top_eV": 3.35, "neighbours_at_the_top_Å": "O 2.00, O 2.00, O 2.04, O 2.23, O 2.48, Hf 2.68", "next_site_eV": 1.84, "guest_moves_Å": 1.7, "film's_largest_move_Å": 1.2, "lesser_sites_passed": 9}, {"top_eV": 2.82, "neighbours_at_the_top_Å": "O 1.97, O 1.99, O 2.01, O 2.33, O 2.38, Hf 2.65", "next_site_eV": 2.78, "neighbours_there_Å": "O 1.96, O 1.96, O 2.05, O 2.17, O 2.56, Hf 2.59", "guest_moves_Å": 2.0, "film's_largest_move_Å": 1.4, "lesser_sites_passed": 8}], "film's_bonds_changed_at_the_end": {"broken": {"Al–O": 7, "Hf–O": 7}, "made": {"Al–O": 5, "Hf–O": 6}}, "lasting_change_in_the_film_eV": 1.49}}}, "doubts": ["Some of these results are doubtful; see the notes after them."], "notes_on_the_results": {"doubts": ["At the highest top in cell 1, the state in r²SCAN, r²SCAN+rVV10, PBEsol, HSE06 and DD-PBE0 has a moment of about 2 μB, but the structure was found with 0.", "In cell 1 the single points put the barrier far from the search's own, so an electronic state probably differs.", "In cell 2 the guest leaves the film damaged, so a lower way probably exists, which may be a collective one."]}, "run_times": ["further relaxations at one charge, in r²SCAN at the searches' cutoff, in our DFT code, 2 runs (113 atoms): 112 to 208 s each on one H100.", "a stretch of the search for hops, in r²SCAN at the searches' cutoff, in our DFT code, 8 runs (113 atoms): 496 to 3,297 s each on one H100.", "searches for saddles and their ends with a learned potential, and not DFT, 6 runs (113 atoms): 483 to 748 s each on one shared H100.", "saddles from proposed paths, in r²SCAN at the searches' cutoff, in our DFT code, 3 runs (113 atoms): 291 to 526 s each on one H100.", "bands that could complete a lower chain, in r²SCAN at the searches' cutoff, in our DFT code, 4 runs (113 atoms): 51 to 119 s each on one H100.", "single points in r²SCAN, with the search for lower states, in our DFT code, 9 runs (112 to 113 atoms): 68 to 2,052 s each on 8 vCPUs (AMD EPYC 9755).", "single points in r²SCAN, then r²SCAN+rVV10, then PBEsol, with the search for lower states, in our DFT code, 5 runs (113 atoms): 261 to 868 s each on 8 vCPUs (AMD EPYC 9755).", "single points in HSE06, then DD-PBE0, with the search for lower states, in our DFT code, 5 runs (113 atoms): 38 to 88 s each on one H100.", "relaxations of the film with the guest taken out, in r²SCAN at the searches' cutoff, in our DFT code, 3 runs (112 atoms): 189 to 696 s each on 4 vCPUs (AMD EPYC 9755)."]}